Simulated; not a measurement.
{"series": "Ions by the loss of F from CFClIₙ, in the gas", "what_changes": "the number of I ligands, n", "about": "These values are gathered from the members' own records, and the series may have further members that aren't given here. A pair of members is compared in the methods that have both. The methods disagree on it if two put it in opposite orders, each by more than any stated margin, and it's otherwise too close to tell if one is within that margin. Signs are counted likewise. A percentage is null where the mean size is within the margin. Agreement between methods doesn't show that they're right.", "quantities": [{"quantity": "the threshold at 0 K of dissociative attachment, with the electron on what is lost, in eV", "methods_and_checks": ["A threshold is the least energy that an electron has to bring for the parts at rest, with no barrier or resonance calculated, and a negative one means that the step gives out energy. Single points in PySCF, in a triple-zeta basis with diffuse functions (quadruple zeta for CCSD(T)), on ωB97X-D3(BJ) structures, with a shared spin–orbit shift and, unless the value is vertical, zero-point energy. A member may never have been made. Each ion has the lowest form that any start reached. Other isomers weren't searched for, and may lie lower. Thresholds of attachment aren't checked against measurements."], "members": [{"member": "e⁻ + CFCl → CCl + F⁻", "ωB97M-V": 1.69, "PBE0-D3(BJ)": 1.67, "r²SCAN-D4": 1.65, "B2GP-PLYP-D3(BJ)": 1.49, "CCSD(T)": 1.56}, {"member": "e⁻ + CFClI → CClI + F⁻", "ωB97M-V": 0.96, "PBE0-D3(BJ)": 1.19, "r²SCAN-D4": 1.16, "B2GP-PLYP-D3(BJ)": 0.92, "CCSD(T)": 0.81}, {"member": "e⁻ + CFClI2 → CClI2 + F⁻", "ωB97M-V": 1.03, "PBE0-D3(BJ)": 0.94, "r²SCAN-D4": 0.91, "B2GP-PLYP-D3(BJ)": 0.86, "CCSD(T)": 0.94}], "agreement": {"margin": 0.05, "all methods": {"on_each_member's_sign": {"agree": 3, "disagree": 0}, "on_each_pair's_order": {"agree": 2, "disagree": 1}}, "PBE0-D3(BJ) against ωB97M-V": {"on_each_member's_sign": {"agree": 3, "disagree": 0}, "on_each_pair's_order": {"agree": 2, "disagree": 1}, "mean_difference": 0.04, "mean_absolute_difference_as_percent_of_the_mean_size": 9.2, "mean_absolute_difference_in_changes_between_members_as_percent_of_their_mean_size": 43.8}, "r²SCAN-D4 against ωB97M-V": {"on_each_member's_sign": {"agree": 3, "disagree": 0}, "on_each_pair's_order": {"agree": 2, "disagree": 1}, "mean_difference": 0.0133, "mean_absolute_difference_as_percent_of_the_mean_size": 9.8, "mean_absolute_difference_in_changes_between_members_as_percent_of_their_mean_size": 43.8}, "B2GP-PLYP-D3(BJ) against ωB97M-V": {"on_each_member's_sign": {"agree": 3, "disagree": 0}, "on_each_pair's_order": {"agree": 2, "disagree": 1}, "mean_difference": -0.137, "mean_absolute_difference_as_percent_of_the_mean_size": 11.1, "mean_absolute_difference_in_changes_between_members_as_percent_of_their_mean_size": 21.9}, "CCSD(T) against ωB97M-V": {"on_each_member's_sign": {"agree": 3, "disagree": 0}, "on_each_pair's_order": {"agree": 3, "disagree": 0}, "mean_difference": -0.123, "mean_absolute_difference_as_percent_of_the_mean_size": 10.1, "mean_absolute_difference_in_changes_between_members_as_percent_of_their_mean_size": 8.2}}}, {"quantity": "the threshold at 0 K of dissociative ionisation, in eV", "methods_and_checks": ["A threshold is the least energy that an electron has to bring for the parts at rest, with no barrier or resonance calculated, and a negative one means that the step gives out energy. Single points in PySCF, in a triple-zeta basis with diffuse functions (quadruple zeta for CCSD(T)), on ωB97X-D3(BJ) structures, with a shared spin–orbit shift and, unless the value is vertical, zero-point energy. A member may never have been made. Each ion has the lowest form that any start reached. Other isomers weren't searched for, and may lie lower. The check that follows covers only the members that are marked as within it. On 16 measured thresholds of dissociative ionisation (of halomethanes, three hydrides and three carbonyls), ωB97M-V is off by a mean of 0.25 eV (2.1%), which passes the limit of 3% that was set beforehand, as do its trends."], "members": [{"member": "e⁻ + CFCl → CCl⁺ + F + 2 e⁻", "note": "It's within the check.", "ωB97M-V": 13.81, "PBE0-D3(BJ)": 13.97, "r²SCAN-D4": 14.03, "B2GP-PLYP-D3(BJ)": 13.73, "CCSD(T)": 13.7}, {"member": "e⁻ + CFClI → CClI⁺ + F + 2 e⁻", "ωB97M-V": 12.89, "PBE0-D3(BJ)": 12.82, "r²SCAN-D4": 12.81, "B2GP-PLYP-D3(BJ)": 12.7, "CCSD(T)": 12.76}, {"member": "e⁻ + CFClI2 → CClI2⁺ + F + 2 e⁻", "note": "It's within the check.", "ωB97M-V": 12.01, "PBE0-D3(BJ)": 11.81, "r²SCAN-D4": 11.79, "B2GP-PLYP-D3(BJ)": 11.74, "CCSD(T)": 11.89}], "agreement": {"margin": 0.05, "all methods": {"on_each_member's_sign": {"agree": 3, "disagree": 0}, "on_each_pair's_order": {"agree": 3, "disagree": 0}}, "PBE0-D3(BJ) against ωB97M-V": {"on_each_member's_sign": {"agree": 3, "disagree": 0}, "on_each_pair's_order": {"agree": 3, "disagree": 0}, "mean_difference": -0.0367, "mean_absolute_difference_as_percent_of_the_mean_size": 1.1, "mean_absolute_difference_in_changes_between_members_as_percent_of_their_mean_size": 20.0}, "r²SCAN-D4 against ωB97M-V": {"on_each_member's_sign": {"agree": 3, "disagree": 0}, "on_each_pair's_order": {"agree": 3, "disagree": 0}, "mean_difference": -0.0267, "mean_absolute_difference_as_percent_of_the_mean_size": 1.3, "mean_absolute_difference_in_changes_between_members_as_percent_of_their_mean_size": 24.4}, "B2GP-PLYP-D3(BJ) against ωB97M-V": {"on_each_member's_sign": {"agree": 3, "disagree": 0}, "on_each_pair's_order": {"agree": 3, "disagree": 0}, "mean_difference": -0.18, "mean_absolute_difference_as_percent_of_the_mean_size": 1.4, "mean_absolute_difference_in_changes_between_members_as_percent_of_their_mean_size": 10.6}, "CCSD(T) against ωB97M-V": {"on_each_member's_sign": {"agree": 3, "disagree": 0}, "on_each_pair's_order": {"agree": 3, "disagree": 0}, "mean_difference": -0.12, "mean_absolute_difference_as_percent_of_the_mean_size": 0.9, "mean_absolute_difference_in_changes_between_members_as_percent_of_their_mean_size": 1.1}}}, {"quantity": "the threshold at 0 K of dissociative attachment, with the electron on what remains, in eV", "methods_and_checks": ["A threshold is the least energy that an electron has to bring for the parts at rest, with no barrier or resonance calculated, and a negative one means that the step gives out energy. Single points in PySCF, in a triple-zeta basis with diffuse functions (quadruple zeta for CCSD(T)), on ωB97X-D3(BJ) structures, with a shared spin–orbit shift and, unless the value is vertical, zero-point energy. A member may never have been made. Each ion has the lowest form that any start reached. Other isomers weren't searched for, and may lie lower. Thresholds of attachment aren't checked against measurements."], "members": [{"member": "e⁻ + CFCl → CCl⁻ + F", "ωB97M-V": 3.86, "PBE0-D3(BJ)": 3.62, "r²SCAN-D4": 3.57, "B2GP-PLYP-D3(BJ)": 3.66, "CCSD(T)": 3.75}, {"member": "e⁻ + CFClI → CClI⁻ + F", "ωB97M-V": 2.37, "PBE0-D3(BJ)": 2.36, "r²SCAN-D4": 2.32, "B2GP-PLYP-D3(BJ)": 2.3, "CCSD(T)": 2.23}, {"member": "e⁻ + CFClI2 → CClI2⁻ + F", "ωB97M-V": 2.1, "PBE0-D3(BJ)": 1.98, "r²SCAN-D4": 1.92, "B2GP-PLYP-D3(BJ)": 1.96, "CCSD(T)": 1.92}], "agreement": {"margin": 0.05, "all methods": {"on_each_member's_sign": {"agree": 3, "disagree": 0}, "on_each_pair's_order": {"agree": 3, "disagree": 0}}, "PBE0-D3(BJ) against ωB97M-V": {"on_each_member's_sign": {"agree": 3, "disagree": 0}, "on_each_pair's_order": {"agree": 3, "disagree": 0}, "mean_difference": -0.123, "mean_absolute_difference_as_percent_of_the_mean_size": 4.4, "mean_absolute_difference_in_changes_between_members_as_percent_of_their_mean_size": 13.1}, "r²SCAN-D4 against ωB97M-V": {"on_each_member's_sign": {"agree": 3, "disagree": 0}, "on_each_pair's_order": {"agree": 3, "disagree": 0}, "mean_difference": -0.173, "mean_absolute_difference_as_percent_of_the_mean_size": 6.2, "mean_absolute_difference_in_changes_between_members_as_percent_of_their_mean_size": 13.6}, "B2GP-PLYP-D3(BJ) against ωB97M-V": {"on_each_member's_sign": {"agree": 3, "disagree": 0}, "on_each_pair's_order": {"agree": 3, "disagree": 0}, "mean_difference": -0.137, "mean_absolute_difference_as_percent_of_the_mean_size": 4.9, "mean_absolute_difference_in_changes_between_members_as_percent_of_their_mean_size": 7.4}, "CCSD(T) against ωB97M-V": {"on_each_member's_sign": {"agree": 3, "disagree": 0}, "on_each_pair's_order": {"agree": 3, "disagree": 0}, "mean_difference": -0.143, "mean_absolute_difference_as_percent_of_the_mean_size": 5.2, "mean_absolute_difference_in_changes_between_members_as_percent_of_their_mean_size": 4.0}}}]}